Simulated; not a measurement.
{"reaction": "[CrO₂(OH)₂] + H₃PO₄ ⇌ [CrO₃(H₃PO₄)] + H₂O", "what": "Exchange of hydroxide, oxide or water for H₃PO₄, to give Cr(VI) with 1 × phosphate, at a net charge of 0", "ligand": {"name": "phosphate", "as_a_neutral_molecule": "H₃PO₄", "SMILES_without_its_movable_protons,_and_with_its_donors_numbered": "[O-:1]P([O-:2])([O-:3])=[O:4]"}, "about": "An equilibrium in water at 25 °C and infinite dilution, of the sort that decides what wet etches, cleans and polishes dissolve and keep in solution. A complex here has one central atom, and is given in its lowest form found, with whatever number of bound waters that has. Ions and ligands are crossed to fill series, so many of these species would really precipitate, polymerise or react further, or form too slowly to be seen, and none of that is considered.", "series": ["Exchange of hydroxide, oxide or water for H₃PO₄, to give M(VI) with 1 × phosphate, at a net charge of 0", "Exchange of hydroxide, oxide or water for L, with a charge of 0, to give Cr(VI) with 1 × L, at a net charge of 0", "Exchange of hydroxide, oxide or water for H₃PO₄, to give Cr(VI) with n × phosphate, at a net charge of 0", "Exchange of hydroxide, oxide or water for H₃PO₄, to give Cr(VI) with 1 × phosphate, at a net charge of q"], "method": {"solvent": "There are two models of the water, both inside a continuum. The fuller one gives each solute 12 explicit outer waters, beyond any that are bound to its centre. The other has no outer waters. The continuum has no hydrogen bonds, and hydrates small or highly charged ions too weakly, so without outer waters a reaction that neutralises charge is often too favourable by many powers of ten.", "structures": "The learned potential OrbMol-v2, with a cheap continuum and corrections from DFT, searched the number of bound waters, the donors, the protons' places, the shape and the conformation. The lowest forms were then relaxed in B3LYP-D4 by PySCF, in C-PCM water with SMD's radii, with def2-SVP on H to F, def2-TZVP on heavier atoms (less the main groups' f functions), and diffuse functions on N, chalcogens and halogens. They were ranked by their free energy in ωB97M-V, the main method, less 8 kJ/mol for each bound water, which is our estimate of its gain from outer waters. The lowest was given outer waters, as were any close second and any likely form with one or two more bound waters, which may last only among outer ones. The lowest of those was then taken, by that method and the potential's vibrations, or by DFT's own where those were in doubt. It's used in every method. The model with no outer waters uses the form from which that cluster was begun, which needn't be its own lowest. Except under its clusters, a species is described below as it is with no outer waters.", "outer_waters": "The learned potential searched about 250 arrangements of the outer waters on that form, and B3LYP-D4 relaxed the whole of the likeliest cluster in which the solute keeps its protons and ligands. Its vibrations are from one-sided differences of DFT's forces, less the potential's estimate of their anharmonic error. A solute X has the chemical potential of X(H₂O)₁₂, less that of (H₂O)₁₂ at a twelfth of the liquid's concentration. One minimum so stands for the liquid's many arrangements. Bound waters may come off as it relaxes, which leaves more than 12 outer ones, and those further ones are subtracted at water's own chemical potential. The solute's conformation isn't searched again among the waters, so it may keep an inner hydrogen bond that they would really open. A free ligand, or an ion with only water's ligands, usually has the mean of two or three independent searches. Any CCSD(T) value with outer waters is ωB97M-V's, plus what CCSD(T) changes in the reaction without them, in which each proton is for this counted as H₃O⁺ less H₂O. There is none if a species has another form among the waters.", "free_energies": "All methods share the terms for nuclear motion: a rigid rotor with B3LYP-D4's unscaled harmonic vibrations, from differences of its forces, with Grimme's free-rotor entropy for modes under about 100 cm⁻¹. Small imaginary wavenumbers, which waters' nearly free turns often give, count as real. The terms include the spin's multiplicity and the symmetry number, which for a complex and its clusters is that of its donors on the nearest ideal polyhedron, halved if it's chiral and its ligand isn't. A linear complex has the whole molecule's, if that is larger. Other forms, conformers and orbital degeneracy aren't counted. Solutes are at 1 mol/L, and water is the pure liquid.", "stand_ins": "So it searched again, with a closed-shell element standing in for the centre, for the outer waters of [CrO₂(OH)₂], and for the outer waters of [CrO₃(H₃PO₄)]. DFT relaxed both results with the real element, and the second was taken if it was clearly lower or a new form.", "energies": "Final energies are single points by PySCF, in the def2-TZVPD basis with density fitting, in SMD's continuum of water at 25 °C, with SMD18's radii for Br and I and at least 2 Å for each metal. Elements past Kr have def2's scalar-relativistic core potentials, and there is no other relativity, no spin–orbit coupling and no counterpoise correction. The second continuum is C-PCM, with 1.2 times the van der Waals radii (1.32 Å for H, and at least 2.4 Å for metals) and no surface tensions. The values in a vacuum are on the same structures. There most ions with two or more negative charges don't bind their last electrons, which only the basis holds in. CCSD(T) is a composite estimate of its basis limit in a vacuum, with ωB97M-V's solvation energy added: Hartree–Fock in quadruple zeta, MP2's correlation extrapolated from triple and quadruple zeta (both by PySCF), and Psi4's DLPNO-CCSD(T) less its local MP2 in triple zeta, with its normal cut-offs, but for a tight one on pairs and looser ones on triples. The bases are jun-cc-pV(n+d)Z for H, B to F and Al to Cl, cc-pwCVnZ for the d block, and aug-cc-pwCVnZ less its highest diffuse shell for the heavier p block, with core potentials from Cu on. The d block's outer cores and the heavier p block's d shells are correlated, and other cores are frozen. On 14 small reactions of ours, the local approximation was 0.014 eV (0.6% of their mean size) from canonical CCSD(T) on average, and at most 0.04 eV (3%), and bound every complex a little too weakly. The local approximation can err more for a metal's oxo ions than for other species. On seven such reactions it was within 0.04 eV of canonical CCSD(T) for four, and off by 1.0, 2.2 and 2.3 powers of ten for the rest, the last being for HMnO₄'s pKa with no outer waters, which it puts at −2.0 against the canonical −4.3 (about 50% off).", "water": "With outer waters, a water molecule's chemical potential is the step from (H₂O)₁₂ to (H₂O)₁₃, by the means of about 16 searches of each. Without them, it's that of one molecule in the continuum, at 55.34 mol/L.", "properties": "Charges, spins and Wiberg's bond orders are of ωB97M-V's orbitals in SMD, in intrinsic atomic orbitals that are built on the free atoms' Hartree–Fock orbitals. The frontier levels are that calculation's too, where the lowest empty one is often a diffuse state, and the dipole is about the centre of mass.", "tests": "Of 464 species that were searched again with twice the starts, 13 came out over 14 kJ/mol lower with outer waters, which is 2.5 powers of ten in a constant, and 13 as much higher. The largest fall was 25 kJ/mol. Of 925 searches of outer waters on ions that had several, 1 ended over 25 kJ/mol above their middle one, or the lower of two. Such a stray is left out, but wouldn't be noticed in a complex with a ligand, which nearly always has only one. In 189 reactions with no outer waters, ωB97M-V/def2-QZVPPD was 2.9 kJ/mol from the main method on average (4.2% of their free energies' mean size). In 189 reactions with no outer waters, ωB97M-V by Psi4 was 0.9 kJ/mol from the main method on average (1.3% of their free energies' mean size).", "runs": "The runs below include those on rival forms, whose warnings needn't apply to the forms that are used."}, "doubts": ["Some of these results are doubtful; see the notes after them."], "no_value_with_outer_waters": "No cluster of [CrO₃(H₃PO₄)] lasted in DFT: in 5 attempts, a hydroxide or hydronium ion split off.", "results": [{"model": "with no outer waters", "equation": "[CrO₂(OH)₂] + H₃PO₄ ⇌ [CrO₃(H₃PO₄)] + H₂O", "known_error": "We found too few measured constants of this sort to check it. As a rough guide, this is the check of our binding constants. Against 553 binding constants that were measured, or follow from measured constants, ωB97M-V's values with no outer waters were 9.3 powers of ten off on average (185% of their mean size), with a mean error of +9.3.", "log₁₀ K of exchange": {"ωB97M-V": -1.3, "PBE0-D3(BJ)": -1.4, "r²SCAN-D4": -2.3, "LC-ωPBE-D3(BJ)": -0.7}, "in_another_continuum": {"ωB97M-V in C-PCM": -1.8}}], "free_energy's_parts_kJ_per_mol": {"ωB97M-V energy in a vacuum": 19.3, "ωB97M-V SMD solvation": -32.8, "B3LYP-D4 nuclear motion, with spin and symmetry": 20.6, "total with no outer waters": 7.1}, "species": [{"species": "[CrO₂(OH)₂]", "spin": "singlet", "coordination_number": 4, "shape": "tetrahedral", "bonds_to_the_centre": [{"donor": "O", "B3LYP-D4_lengths_Å": [1.563, 1.567], "ωB97M-V_bond_orders": [1.8, 1.78]}, {"donor": "OH", "B3LYP-D4_lengths_Å": [1.745, 1.745], "ωB97M-V_bond_orders": [0.86, 0.86]}], "ωB97M-V_charges_e": {"Cr": 1.5, "OH, on average": -0.29, "O, on average": -0.46}, "most_positive_proton": {"on": "O", "ωB97M-V_charge_e": 0.434, "B3LYP-D4_bond_length_Å": 0.977}, "ωB97M-V_levels_eV": {"highest filled": -11.631, "lowest empty": -1.457}, "ωB97M-V_dipole_D": 4.9, "ωB97M-V_SMD_solvation_energy_kJ_per_mol": -52.8, "CCSD_T1_diagnostic": 0.0364, "B3LYP-D4_zero_point_energy_kJ_per_mol": 88.1, "symmetry_number": 2, "searched": {"relaxations by the learned potential": 264, "constitutions ranked by DFT": 10, "forms that DFT began to relax": 7}, "its_clusters_with_outer_waters": [{"hydrogen_bonds_given_to_the_outer_waters": 2, "hydrogen_bonds_taken_from_them": 3, "ωB97M-V_charge_on_them_e": 0.17, "B3LYP-D4_bonds_to_the_centre_Å": {"O": [1.57, 1.574], "OH": [1.712, 1.745]}, "ωB97M-V_chemical_potential_less_that_with_no_outer_waters_kJ_per_mol": 12.2}, {"hydrogen_bonds_given_to_the_outer_waters": 2, "hydrogen_bonds_taken_from_them": 3, "ωB97M-V_charge_on_them_e": 0.18, "B3LYP-D4_bonds_to_the_centre_Å": {"O": [1.571, 1.579], "OH": [1.722, 1.729]}, "ωB97M-V_chemical_potential_less_that_with_no_outer_waters_kJ_per_mol": 8.1}]}, {"species": "H₃PO₄", "spin": "singlet", "the_ligands'_movable_protons_are_on": {"phosphoryl O": 3}, "most_positive_proton": {"on": "O", "ωB97M-V_charge_e": 0.447, "B3LYP-D4_bond_length_Å": 0.974}, "ωB97M-V_most_negative_donor's_charge_e": -1.07, "ωB97M-V_levels_eV": {"highest filled": -11.411, "lowest empty": 0.732}, "ωB97M-V_dipole_D": 5.22, "ωB97M-V_SMD_solvation_energy_kJ_per_mol": -77.8, "CCSD_T1_diagnostic": 0.0125, "B3LYP-D4_zero_point_energy_kJ_per_mol": 125.3, "symmetry_number": 1, "searched": {"relaxations by the learned potential": 176, "constitutions ranked by DFT": 1, "forms that DFT began to relax": 5}, "its_clusters_with_outer_waters": [{"hydrogen_bonds_given_to_the_outer_waters": 3, "hydrogen_bonds_taken_from_them": 3, "ωB97M-V_charge_on_them_e": 0.23, "ωB97M-V_chemical_potential_less_that_with_no_outer_waters_kJ_per_mol": -22.8}, {"hydrogen_bonds_given_to_the_outer_waters": 3, "hydrogen_bonds_taken_from_them": 5, "ωB97M-V_charge_on_them_e": 0.2, "ωB97M-V_chemical_potential_less_that_with_no_outer_waters_kJ_per_mol": -31.6}, {"hydrogen_bonds_given_to_the_outer_waters": 3, "hydrogen_bonds_taken_from_them": 4, "ωB97M-V_charge_on_them_e": 0.23, "ωB97M-V_chemical_potential_less_that_with_no_outer_waters_kJ_per_mol": -32.0}]}, {"species": "[CrO₃(H₃PO₄)]", "spin": "singlet", "coordination_number": 4, "shape": "tetrahedral", "bonds_to_the_centre": [{"donor": "phosphoryl O of H₃PO₄", "B3LYP-D4_lengths_Å": [1.877], "ωB97M-V_bond_orders": [0.43]}, {"donor": "O", "B3LYP-D4_lengths_Å": [1.591, 1.591, 1.592], "ωB97M-V_bond_orders": [1.64, 1.64, 1.63]}], "ωB97M-V_charges_e": {"Cr": 1.42, "H₃PO₄": 0.34, "O, on average": -0.59}, "the_ligands'_movable_protons_are_on": {"phosphoryl O": 3}, "most_positive_proton": {"on": "O", "ωB97M-V_charge_e": 0.465, "B3LYP-D4_bond_length_Å": 0.977}, "ωB97M-V_levels_eV": {"highest filled": -10.903, "lowest empty": -0.816}, "ωB97M-V_dipole_D": 13.72, "ωB97M-V_SMD_solvation_energy_kJ_per_mol": -132.5, "CCSD_T1_diagnostic": 0.0302, "B3LYP-D4_zero_point_energy_kJ_per_mol": 156.4, "symmetry_number": 3, "searched": {"relaxations by the learned potential": 220, "constitutions ranked by DFT": 15, "forms that DFT began to relax": 9}, "other_forms": [{"form": "[CrO₂(H₂PO₄)(OH)]", "spin": "singlet", "shape": "tetrahedral", "donors": {"phosphoryl O of H₂PO₄": 1, "O": 2, "OH": 1}, "the_ligands'_movable_protons_are_on": {"phosphoryl O": 2}, "free_energy_above_it_with_no_outer_waters_kJ_per_mol": {"ωB97M-V": 9.3, "PBE0-D3(BJ)": 7.3, "r²SCAN-D4": 4.0, "LC-ωPBE-D3(BJ)": 8.3}}], "B3LYP-D4_harmonic_wavenumbers_cm⁻¹": "19 34 95 198 206 217 278 318 330 374 380 382 385 412 453 464 558 881 921 939 966 994 997 999 1062 1080 1130 3678 3696 3707", "B3LYP-D4_atoms_Å": "Cr 0.000 0.000 0.000; O -0.536 1.178 1.359; P -1.684 2.129 1.607; O -2.032 2.999 0.363; O -2.893 1.275 2.077; O -1.388 3.128 2.755; O -0.574 0.578 -1.368; O -0.608 -1.436 0.314; O 1.591 -0.032 -0.003; H -2.053 2.547 -0.504; H -3.745 1.727 2.230; H -0.685 3.791 2.611"}], "notes_on_the_results": {"doubts": ["[CrO₂(OH)₂]: CCSD's T1 diagnostic is large, at 0.036, so CCSD(T) is less sure than usual.", "[CrO₂(OH)₂]: Other clusters with outer waters were dropped as DFT relaxed them (in 6 attempts, a hydroxide or hydronium ion split off), so any that lasted may be untypical.", "[CrO₃(H₃PO₄)]: CCSD's T1 diagnostic is large, at 0.030, so CCSD(T) is less sure than usual."]}, "run_times": ["a search by a learned potential (OrbMol-v2, with a cheap continuum), with single points by B3LYP-D4 in C-PCM water in PySCF, 3 runs (3 to 13 atoms): 18 to 126 s each on 8 vCPUs (AMD EPYC).", "relaxation of the likeliest forms by B3LYP-D4 in C-PCM water, in PySCF, 4 runs (3 to 10 atoms): 17 to 197 s each on 4 vCPUs (AMD EPYC).", "a search by a learned potential (OrbMol-v2, with a cheap continuum), with single points and forces by B3LYP-D4 in C-PCM water in PySCF (13 atoms): 96 s on 8 vCPUs (Intel Xeon).", "vibrations by B3LYP-D4 in C-PCM water, in PySCF, 3 runs (3 to 8 atoms): 5 to 113 s each on 4 vCPUs (AMD EPYC).", "def2-TZVPD single points in PySCF, in four functionals in SMD water, and in ωB97M-V also in C-PCM and a vacuum, 11 runs (3 to 12 atoms): 11 to 622 s each on 4 vCPUs (AMD EPYC, Intel Xeon).", "a search for forms with more bound waters by a learned potential (OrbMol-v2, with a cheap continuum), with single points by B3LYP-D4 in C-PCM water in PySCF, 2 runs (10 to 15 atoms): 20 to 32 s each on 8 vCPUs (AMD EPYC).", "a search of outer waters by a learned potential (OrbMol-v2, with a cheap continuum), 9 runs (43 to 51 atoms): 416 to 1,470 s each on 32 vCPUs (AMD EPYC, Intel Xeon).", "relaxation with outer waters by B3LYP-D4 in C-PCM water, in PySCF, 15 runs (43 to 51 atoms): 554 to 2,884 s each on 16 vCPUs (AMD EPYC, Intel Xeon).", "a search of outer waters by a learned potential (OrbMol-v2, with a cheap continuum), with a closed-shell stand-in for the centre, 6 runs (43 to 51 atoms): 817 to 1,040 s each on 32 vCPUs (AMD EPYC, Intel Xeon).", "vibrations with outer waters by B3LYP-D4 in C-PCM water, in PySCF, 5 runs (43 to 44 atoms): 1,465 to 2,006 s each on 32 vCPUs (AMD EPYC, Intel Xeon).", "def2-TZVPD single points in PySCF, in three functionals in SMD water, 5 runs (43 to 44 atoms): 518 to 1,021 s each on 16 vCPUs (AMD EPYC, Intel Xeon).", "a search by a learned potential (OrbMol-v2, with a cheap continuum), with single points and forces by B3LYP-D4 in C-PCM water in PySCF (18 atoms): 265 s on 16 vCPUs (AMD EPYC).", "relaxation of the likeliest forms by B3LYP-D4 in C-PCM water, in PySCF (15 atoms): 623 s on 8 vCPUs (AMD EPYC).", "vibrations by B3LYP-D4 in C-PCM water, in PySCF, 2 runs (12 atoms): 172 to 203 s each on 16 vCPUs (AMD EPYC)."]}